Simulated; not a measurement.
{"formula": "Cr6AlSn", "space_group": "R-3", "property": "electric field gradients and quadrupole couplings", "method": {"name": "r²SCAN", "program": "dft", "known_error": "In our tests on 74 crystals, none a known magnet or with a U, 83 quadrupole couplings lay typically 10% from the measured ones, but small ones can be far off, and in four salts with nearly degenerate d orbitals Fe's Mössbauer splittings were mostly 1.6 to 3 times too large."}, "notes": ["The gradients are for atoms at rest. Vzz is the tensor's principal value of largest size. A coupling is the size of eQVzz/h, for the isotope's tabulated quadrupole moment Q (Stone, IAEA, INDC(NDS)-0833, 2021).", "Spin–orbit coupling is left out, which can move the gradients at and beside Sn. In our tests it moved some heavy elements' by next to nothing, and Bi's in Bi₂Se₃ by over half.", "The gradients are those of the magnetic state, whose order, uneven filling of the orbitals or slight distortion can give a site a gradient or an asymmetry that the structure's symmetry forbids. Where it makes a site's atoms differ, the largest is given. An NQR line leaves out the hyperfine field of that order, which would split it.", "The remaining notes are on the crystal's structure and ground state.", "r²SCAN puts the magnetic metals Cr, Fe and Co too low in energy beside many of their compounds, so one that has been made can seem unstable, most of all where that element is among its competing phases. r²SCAN puts grey tin, the reference for Sn, about 0.1 eV per atom too far below white tin, the metal (against the real difference in Mehl et al., arXiv:2010.07168). So a metal's formation energy can be about 0.1 eV too high for each Sn atom, as our fit to measured intermetallics also finds, with a wide scatter. That changes its energy above the hull only where elemental Sn is a competing phase.", "r²SCAN can give a metal moments that are too large, or that the real one lacks, and can choose the wrong order.", "r²SCAN's large moments on Cr made several metals' volumes over 5% too large in our tests."], "caution": "Some of these results are doubtful; see the notes after them.", "values": {"sites": {"Cr": {"Vzz_1e21_V_per_m2": 1.45, "asymmetry": 0.91, "isotope": "53Cr", "quadrupole_coupling_size_MHz": 5.26, "highest_NQR_line_MHz": 2.97}, "Al": {"Vzz_1e21_V_per_m2": 1.57, "asymmetry": 0.0, "Vzz_axis": "along c", "isotope": "27Al", "quadrupole_coupling_size_MHz": 5.58, "highest_NQR_line_MHz": 1.67}, "Sn": {"Vzz_1e21_V_per_m2": 6.59, "asymmetry": 0.0}}}, "structure": {"cell": {"a": 7.132, "c": 8.53}, "sites": [["Cr", "18f", 0.0077, 0.2725, 0.7503], ["Al", "3a", 0, 0, 0], ["Sn", "3b", 0, 0, 0.5]], "relaxed_in": "r²SCAN", "starting_structure": "a guess, made by putting other elements into a structure that a learned potential had relaxed, and scaling its cell"}, "ground_state": {"method": "r²SCAN", "program": "dft", "energy_above_hull_meV_per_atom": 163, "magnetic_order": "antiferromagnetic"}, "notes_on_the_results": {"notes": ["By Löwdin's projections, Al's p orbital along the axis of Vzz holds 0.87 electrons, and the two across it 0.96 each on average. These counts move charge from anions to cations, so they compare only between sites with like neighbours, and to about 0.03 electron. In our tests an imbalance of under 0.2 electron followed the gradient poorly.", "At Cr and Sn, a coarser mesh of k-points may change the gradient by up to a quarter, or by 0.04 × 10²¹ V/m² where it is small.", "Where the asymmetry is near 1, Vzz's sign and axis say little.", "The remaining notes are on the crystal's structure and ground state.", "The crystal's relaxation began in space group Pm-3 with 8 atoms in the primitive cell, and didn't keep that symmetry."]}, "run_times": {"this_property": ["r²SCAN single point with electric field gradients, 2 runs (8 atoms, spin-polarised): 1.8 min (1,458 k-points) and 4.8 min (3,456 k-points) on 16 vCPUs (Intel Xeon).", "r²SCAN single point (8 atoms, 686 k-points, spin-polarised): 53 s on 16 vCPUs (Intel Xeon).", "Together these used 2.0 vCPU-hours."]}}